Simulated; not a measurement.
{"formula": "CoHfBr6", "space_group": "P-31c", "property": "refractive index and optical absorption", "method": {"name": "r²SCAN+U+rVV10 by independent particles, moved to HSE06's gap, without excitons, local fields, phonons or spin–orbit coupling", "program": "dft", "known_error": "We have no test on magnets, and in our tests on 54 other crystals with direct gaps over 1.2 eV, it missed the refractive index measured below the gap by 3% on average."}, "notes": ["In a magnet one shift for all transitions is crude, and those within an ion's own shell, which colour many such crystals, are missing. Local fields would lower the index and the absorption most for light polarised perpendicular to its layers. In our tests on four layered semiconductors, that index less the one within the layers was 0.2 to 0.6 too high, so a large birefringence may be half the real one, and a small one many times too small or of the wrong sign.", "Spin–orbit coupling, which is left out, narrows the band gap by an estimated 0.06 eV, and may move the onsets by as much.", "The onsets share the error of HSE06's gap. In our tests on 44 magnetic insulators of 3d metals, HSE06 missed the measured gap, mostly an edge of absorption, by 0.7 eV on average, and was usually too wide.", "The remaining notes are on the crystal's structure and ground state.", "In our tests on five chlorides and bromides, the gap in r²SCAN with a U was up to 1.5 eV too narrow.", "r²SCAN+U+rVV10 can choose the wrong magnetic order, or give one to a crystal that really has none."], "caution": "Some of these results are doubtful; see the notes after them.", "structure": {"cell": {"a": 6.538, "c": 12.397}, "sites": [["Co", "2a", 0, 0, 0.25], ["Hf", "2c", "1/3", "2/3", 0.25], ["Br", "12i", 0.013, 0.3329, 0.1295]], "relaxed_in": "r²SCAN+U+rVV10 (U = 2.3 eV on Co)", "starting_structure": "a calculated one, made by putting other elements into a structure from the Materials Project or the Crystallography Open Database and relaxing it with the learned potential PET-OMat"}, "values": {"refractive_index_at_long_wavelengths": 2.05, "electronic_permittivity": 4.19, "refractive_index_at_589_nm": 2.12, "refractive_index_at_589_nm_by_polarisation": {"across c": 2.14, "along c": 2.08}, "birefringence_at_long_wavelengths": 0.048, "birefringence_at_589_nm": 0.058, "abbe_number": 19, "onset_of_direct_absorption_at_1_per_μm_eV": 3.67, "onset_above_band_gap_eV": 0.07, "onset_of_direct_absorption_at_10_per_μm_eV": 4.33, "direct_absorption_at_589_nm_per_μm": 0, "efficiency_of_an_ideal_solar_cell_0.5_μm_thick_by_direct_absorption_percent": 0.6}, "ground_state": {"method": "r²SCAN+U+rVV10", "program": "dft", "energy_above_hull_meV_per_atom": 0, "magnetic_order": "antiferromagnetic"}, "notes_on_the_results": {"notes": ["Those differ slightly, which adds to the error of any difference between the runs, and can by itself fail a check.", "Every transition is moved up by 0.85 eV, which makes the least direct gap 3.60 eV, as in HSE06. That is also its band gap.", "The transition across r²SCAN+U+rVV10's least direct gap, at H, is forbidden or nearly so: its Kane energy 2|p|²/m is under 0.01 eV. The first transition at that point whose mean Kane energy is 1 eV or more lies 1.29 eV higher.", "The polarisations' onsets lie close together: their spread, from where one reaches 1 per μm to where all do, is 0.03 eV.", "Up to 11 eV, the mean ε₂, smoothed by 0.1 eV, has peaks of 6.0 at 4.9 eV, 4.8 at 7.4 eV and 5.4 at 9.1 eV."]}, "run_times": {"this_property": ["HSE06 single point with band energies (16 atoms, 32 k-points, bands at 3 k-points, spin-polarised): 7.3 min on 16 vCPUs (Intel Xeon).", "PBEsol+U single point, 2 runs (16 atoms, 12 k-points, spin-polarised): 18 to 26 s each on 4 vCPUs (Intel Xeon).", "PBEsol+U search for the lowest filling of the orbitals (16 atoms, 12 k-points, spin-polarised, light settings): 83 s on 4 vCPUs (Intel Xeon).", "HSE06 single point with band energies (16 atoms, 32 k-points, bands at 3 k-points, spin-polarised): 2.6 min on 32 vCPUs (Intel Xeon).", "r²SCAN+U+rVV10 single point with independent-particle optics (16 atoms, 108 k-points, 187 bands, k·p interpolation between the k-points, spin-polarised): 56 s on 16 vCPUs (AMD EPYC).", "r²SCAN+U+rVV10 single point with independent-particle optics (16 atoms, 108 k-points, 1 k-point for the optics, 55 empty bands, spin-polarised): 88 s on 16 vCPUs (Intel Xeon).", "Together these used 4.1 vCPU-hours."]}}